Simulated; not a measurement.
{"formula": "K2SO4", "space_group": "Pnma", "property": "the optical frequencies, with the atoms that move in each", "method": {"name": "lattice dynamics at Γ, starting from the crystal as relaxed in AM05", "program": "VASP 6.6.1", "run_in": "AM05", "as_run": ["VASP calculated the vibrations at Γ from displacements in AM05, for the relaxed crystal."], "in_general": "The harmonic frequencies at the zone centre of the primitive cell are calculated in the ground state's own method and magnetic order, for a metal or an insulator. They leave out the longitudinal shift, anharmonicity and the rest of the zone, so they can't show that a crystal is stable. Against 15 or more crystals' measurements, r²SCAN's and HSE06's highest frequency was typically 2 or 3% off, more if soft. Our DFT code gives the force constants, or VASP the forces on displaced atoms, from which our own scripts take them. The scripts impose the crystal's symmetry and the acoustic sum rule, and find the modes."}, "notes": ["VASP calculated the vibrations at Γ from displacements in AM05, for the relaxed crystal."], "caution": "Some of these results are doubtful; see the notes after them.", "structure": {"cell": {"a": 7.545, "b": 5.832, "c": 10.199}, "sites": [["K", "4c", 0.0062, 0.25, 0.2014], ["K", "4c", 0.3273, 0.25, 0.9151], ["S", "4c", 0.2699, 0.25, 0.5807], ["O", "4c", 0.1987, 0.25, 0.4436], ["O", "4c", 0.4664, 0.25, 0.579], ["O", "8d", 0.2038, 0.0409, 0.6497]], "relaxed_in": "AM05", "starting_structure": "a measured one from the Crystallography Open Database"}, "values": {"lowest_optical_vibration_at_Γ_in_cm⁻¹": -4, "highest_vibration_at_Γ_without_the_longitudinal_shift_in_cm⁻¹": 1145}, "notes_on_the_results": {"notes": ["Optical vibrations at Γ in cm⁻¹, each with the element that has the largest share of its kinetic energy: 4i (67% O), 37 (60% O), 50 (66% O), 56 (85% O), 59 (42% K), 62 (50% O), 70 (79% O), 73 (64% K), 73 (57% O), 78 (59% O), 83 (89% O), 85 (75% K), 88 (73% K), 88 (53% O), 90 (41% K), 94 (68% K), 95 (83% K), 96 (58% O), 97 (48% O), 98 (51% K), 100 (51% K), 101 (63% O), 105 (69% K), 105 (65% K), 107 (79% K), 108 (53% O), 109 (64% K), 111 (67% O), 115 (67% K), 115 (60% K), 115 (52% O), 117 (66% K), 120 (68% O), 124 (45% O), 124 (58% O), 127 (67% K), 132 (68% K), 136 (52% K), 137 (62% K), 139 (73% K), 141 (66% K), 152 (67% K), 154 (46% K), 164 (92% K), 165 (91% K), 421 (100% O), 423 (100% O), 423 (100% O), 424 (100% O), 427 (100% O), 428 (100% O), 430 (100% O), 430 (100% O), 582 (77% O), 583 (78% O), 584 (77% O), 585 (77% O), 586 (79% O), 587 (77% O), 587 (77% O), 588 (78% O), 591 (80% O), 591 (78% O), 595 (79% O), 600 (80% O), 952 (100% O), 952 (99% O), 953 (100% O), 953 (100% O), 1064 (55% O), 1074 (55% O), 1077 (55% O), 1078 (55% O), 1080 (55% O), 1082 (55% O), 1083 (55% O), 1105 (56% O), 1125 (56% O), 1127 (55% O), 1133 (55% O), 1145 (54% O). In a polar crystal these are the transverse frequencies.", "The lowest frequency is too near zero to tell whether the crystal would distort, since for such a vibration a real one under 29 cm⁻¹ can't be told from an imaginary one.", "By site, the lowest vibration's kinetic energy is 44% O2, 23% O3, 11% K2, 11% K1 and 10% S.", "With an imaginary vibration, no element's frequency in step with its copies is given, nor the root mean square of all."], "on_the_method": {"caveats": ["The lowest frequency is too near zero to tell whether the crystal would distort, since for such a vibration a real one under 29 cm⁻¹ can't be told from an imaginary one."]}}, "run_times": {"this_calculation": ["VASP, AM05 forces in one displaced cell for Γ phonons, 26 runs (28 atoms, 24 k-points): 78 s to 6.3 min each on 16 vCPUs, summing to 71 min."]}}